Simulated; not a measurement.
{"formula": "ScFeSi", "space_group": "Pnma", "property": "vacancy", "of": {"defect": "Sc vacancy", "charge": 0}, "method": {"name": "r²SCAN supercell, relaxed in a fixed cell", "program": "dft", "known_error": "In 25 pure metals the vacancy's energy was 0.3 eV from the measured one on average and up to 1.1 eV off; no alloy or metallic compound was checked, and of magnetic compounds only two oxides, whose O vacancies were 0.3 and 0.9 eV too high."}, "notes": ["It is in an antiferromagnetic supercell of 72 atoms that repeats every 10.1 Å.", "In the compound the chemical potential of Sc is at most its element's, and wherever it is lower, the vacancy costs less by as much.", "The remaining notes are on the crystal's structure and ground state.", "r²SCAN can give a metal moments that are too large, or that the real one lacks, and can choose the wrong order."], "caution": "The crystal's structure or ground state is in some doubt; see the notes after the results.", "structure": {"cell": {"a": 6.605, "b": 3.663, "c": 7.626}, "sites": [["Sc", "4c", -0.0315, 0.25, 0.177], ["Fe", "4c", 0.3676, 0.25, 0.9407], ["Si", "4c", 0.2305, 0.25, 0.6248]], "relaxed_in": "r²SCAN", "starting_structure": "a calculated one from the Materials Project"}, "values": {"formation_energy_with_its_atom_put_in_its_element_eV": 3.71, "the_same_with_no_atom_moved_eV": 3.86, "element_as": "hcp Sc (space group P6_3/mmc, ferromagnetic in r²SCAN, unlike the real metal; the moments lower that metal by about 40 meV per Sc atom)", "change_of_net_moment_muB": 1.0}, "ground_state": {"method": "r²SCAN", "program": "dft", "energy_above_hull_meV_per_atom": 0, "magnetic_order": "antiferromagnetic"}, "notes_on_the_results": {"notes": ["A magnetic order or a slight distortion makes its Sc atoms unlike, and this is the cheapest that was calculated.", "Relaxing moves the nearest atoms: 5 Si by 0.01 to 0.13 Å inwards; 6 Fe by under 0.01 Å on average.", "A learned potential (PET-OMat) gave DFT its first guesses, and found no other low minimum by pushing the atoms around this vacancy. Also relaxed: another Sc, 0.03 eV higher (its largest move is Si's 0.18 Å).", "The remaining notes are on the crystal's structure and ground state.", "The crystal's relaxation moved far from the starting structure.", "In its magnetic order, a distortion shifts atoms by up to 0.02 Å, which is averaged out in the structure that is given."]}, "run_times": {"this_property": ["The learned potential PET-OMat, relaxations of a supercell with a vacancy (71 atoms, 2 defect positions): 42 s on 16 vCPUs (Intel Xeon).", "r²SCAN relaxation in a fixed cell, 3 runs (16 k-points, spin-polarised): from 76 s (72 atoms, 4 steps) to 2.2 min (71 atoms, 6 steps) on 16 vCPUs (AMD EPYC), summing to 5.0 min.", "r²SCAN single point, 6 runs (spin-polarised): from 14 s (24 atoms, 48 k-points) to 7.0 min (71 atoms, 126 k-points) on 16 vCPUs, summing to 17 min.", "Together these used 5.9 vCPU-hours.", "Its runs, timed or not, include those on the perfect crystal, but not any shared ones behind its element's energy."]}}